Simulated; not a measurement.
{"formula": "Y2RhSi2", "space_group": "C2/m", "property": "dilute substitutional solute", "of": {"solute": "Ga"}, "method": {"name": "r²SCAN supercell, relaxed in a fixed cell and corrected for its strain", "program": "dft", "known_error": "In pure non-magnetic metals, plain r²SCAN missed 22 measured heats of solution by 0.13 eV on average and up to 0.5, 32 changes of volume by 0.6 Å³ and up to 3.8, with transition metals' the worst, and 18 bindings with a vacancy by 0.07 eV and up to 0.2, and all three heats at saturation were 0.3 to 0.7 eV too high; no compound was checked; no magnet was checked in this functional."}, "notes": ["One atom of Ga took the place of one of Si or Rh or Y in a ferromagnetic supercell of 50 atoms that repeats every 10.1 Å, and the atoms were relaxed in the fixed cell. Each of five unlike sites was calculated.", "An element's sites are numbered in the order in which the structure lists them.", "The remaining notes are on the crystal's structure and ground state.", "r²SCAN can give a metal moments that are too large, or that the real one lacks, and can choose the wrong order."], "caution": "Some of these results are doubtful; see the notes after them.", "structure": {"cell": {"a": 10.627, "b": 4.199, "c": 10.063, "beta": 119.04}, "sites": [["Y", "4i", 0.0031, 0, 0.1776], ["Y", "4i", 0.1861, 0, 0.6043], ["Rh", "4i", 0.2714, 0, 0.1205], ["Si", "4i", 0.3576, 0, 0.9352], ["Si", "4i", 0.4943, 0, 0.6231]], "relaxed_in": "r²SCAN", "starting_structure": "a calculated one from the Materials Project"}, "values": {"replaces": "Si", "site": ["Si", "4i", 0.4943, 0, 0.6231], "heat_of_solution_from_its_element_eV": -1.02, "chemical_potential_of_the_replaced_atom_for_that_heat_from_its_element_eV": -1.41, "heat_of_solution_at_saturation_eV": 0.14, "change_of_volume_Å3_per_solute_atom": 3.3}, "ground_state": {"method": "r²SCAN", "program": "dft", "energy_above_hull_meV_per_atom": 0, "magnetic_order": "ferromagnetic"}, "notes_on_the_results": {"notes": ["Its heat of solution on Si2 is −1.02 eV, counted from α-Ga (space group Cmce), so dissolving it gives off heat. That is for the growth of the host that favours the solute most, with a chemical potential, counted from the element at 0 K, of −1.41 eV for Si, in equilibrium with solid Y₅Si₃ from the Materials Project and solid Y₄Rh₄Si₃ (structure by analogy). The heat would be −0.93 eV on Si1, 0.17 eV on Rh, 1.82 eV on Y2 and 1.93 eV on Y1, in the growth that favours each. So those differences needn't be site preferences. The Ga prefers the site of Si2 to that of Rh by 1.21 eV where the host is grown poorest in Si, the site of Si2 to that of Rh by 1.16 eV where it is poorest in Rh, and the site of Si2 to that of Rh by 0.81 eV where it is poorest in Y. At saturation the heat on Si2 is 0.14 eV, with chemical potentials, counted from the elements at 0 K, of −0.89 eV for Ga and −1.15 eV for Si, in equilibrium with solid YRhSi from the Materials Project and solid Y₂GaSi from OQMD. That heat depends on how stable solid Y₂GaSi really is, for which only a predicted structure was used. The higher the heat at saturation, the less dissolves.", "With the Ga on Si2, relaxing moves the nearest atoms: 1 Si by 0.02 Å outwards; 1 Rh by 0.06 Å outwards; 6 Y by 0.02 Å outwards on average. The Ga ends 0.05 Å off the site, and as nearest neighbours has 1 Si at 2.57 Å, 1 Rh at 2.67 Å and 6 Y at 2.91 to 3.03 Å. By the cell's stress and the host's bulk modulus, each atom of Ga would swell the crystal by 3.3 Å³, or 17% of a mean atom's volume. The Ga has next to no moment. It changes the crystal's net moment by −0.44 μB.", "On Si1 the Ga would change the volume by +3.5 Å³, and has 3 Rh at 2.50 to 2.55 Å, 1 Si at 2.69 Å and 1 Y at 2.93 Å. On Rh it would change the volume by +2.7 Å³, and has 4 Si at 2.51 to 2.65 Å. On Y2 it would change the volume by −1.9 Å³, ends 1.12 Å off the site, and has 3 Si at 2.58 to 2.89 Å, 1 Rh at 2.66 Å and 2 Y at 2.93 to 3.08 Å. On Y1 it would change the volume by −8.9 Å³, and has 4 Rh at 2.78 to 3.15 Å and 7 Si at 2.84 to 3.39 Å.", "No site between the atoms was calculated. Each cell was relaxed again after the Ga had been pushed 0.3 Å off its place, so that no symmetry could hold it. That lowered the cell's energy by 0.23 eV for the lone Ga on Y2, and the results above are for that form. A lower form may still have been missed. Zero-point motion and the entropy of vibrations are left out."]}, "run_times": {"this_property": ["Choice of a supercell: 2 s on 16 vCPUs (Intel Xeon).", "r²SCAN single point, 9 runs (spin-polarised): from 82 s (10 atoms, 840 k-points) to 6.7 min (50 atoms, 168 k-points) on 16 vCPUs, summing to 37 min.", "r²SCAN relaxation in a fixed cell, 16 runs (50 atoms, 16 k-points, spin-polarised): from 45 s (4 steps) to 2.1 min (9 steps) on 16 vCPUs (AMD EPYC), summing to 18 min.", "Together these used 14 vCPU-hours.", "Its runs, timed or not, include those on the perfect crystal, but not any shared ones behind its elements' energies and its competing phases."]}}